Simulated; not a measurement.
{"formula": "RbTl2NpBr6", "space_group": "P2_1/c", "property": "relaxed structure and formation energy", "method": {"name": "r²SCAN+U (U = 1 eV on Np)", "program": "dft", "known_error": "On 18 oxides and halides of Np and Pu in our tests, each left out of the fit of its elements' energies, it missed measured formation enthalpies by 0.04 eV per atom on average, but, partly against estimated enthalpies, it put some halides 0.05 to 0.27 too low."}, "notes": ["A learned potential took the relaxation's first steps, and DFT finished it. No distortion of lower symmetry was looked for, except any that an order of spins or orbitals brings, so the crystal may be unstable against one.", "The values with spin–orbit coupling rest on a further run, with no atom moved and the spins started along c. All the others leave it out.", "The hull is built from a list of measured and predicted phases of these elements, in the same method. Most of those were relaxed by a learned potential and then loosely by DFT, which in a few left the potential's cell as it was.", "The energies of the metals with a U, and of O₂, F₂ and Cl₂, each have a shift that is fitted to measured formation enthalpies.", "In our tests on halides, partly against estimated enthalpies, the method favoured trivalent Np too much, by up to 0.25 eV per atom, which bears on the energy above the hull.", "A label such as Br1 counts that element's sites, in the structure's order.", "The formation energy is relative to bcc Rb, hcp Tl, Np's fitted energy and solid Br₂.", "Our list of phases has no other structure of this formula, so none was compared.", "The moments on neptunium are the spins alone, without the orbital moment, which opposes the spin and is usually as large or larger. The real moments on neptunium, and their order, may be quite different, or they may vanish.", "Neptunium has no stable isotope, so this crystal is radioactive.", "The formation energy isn't corrected for spin–orbit coupling.", "In our tests on NpO₂ and PuO₂, the gap in r²SCAN+U was 0.9 to 1.4 eV too narrow (against the measured gaps in McCleskey et al., J. Appl. Phys. 113, 013515, 2013).", "With spin–orbit coupling a gap in r²SCAN+U is usually too narrow, so it needn't be nearer the real one than the gap without.", "r²SCAN+U can choose the wrong magnetic order, or give one to a crystal that really has none."], "caution": "Some of these results are doubtful; see the notes after them.", "values": {"formation_energy_eV_per_atom": -1.586, "energy_above_hull_meV_per_atom": 30, "band_gap_eV": 2.81, "gap_is_direct": true, "least_direct_gap_eV": 2.81, "density_g_per_cm3": 5.17, "volume_Å3_per_atom": 38.92, "magnetic_order": "ferromagnetic", "kind_of_order_is_decided_in_this_method": false, "net_moment_μB_per_formula_unit": 4.0, "band_gap_with_spin_orbit_eV": 2.46, "dimensions_of_bonding": 3, "is_polar": false, "nearest_neighbours_Å": {"Np–Br": 2.9, "Tl–Br": 3.28, "Rb–Br": 3.34}, "neighbours": {"Rb": "6 Br (2 at 3.34, 2 at 3.42 and 2 at 3.47 Å) [RbBr₆ octahedron, angles 76 to 104°]", "Tl": "6 Br at 3.28 to 3.47 Å [1 more Br at 3.98 Å]", "Np": "6 Br (2 at 2.90, 2 at 2.91 and 2 at 2.92 Å) [NpBr₆ octahedron]", "Br1": "1 Np at 2.90 Å, 2 Tl at 3.29 and 3.46 Å and 1 Rb at 3.34 Å", "Br2": "1 Np at 2.92 Å, 2 Tl at 3.43 and 3.47 Å and 1 Rb at 3.47 Å", "Br3": "1 Np at 2.91 Å, 2 Tl at 3.28 and 3.37 Å and 1 Rb at 3.42 Å"}, "lowest_mixture_of_other_formulas": [{"formula": "Rb2NpBr5", "space_group": "Pnma", "share_of_atoms": 0.4, "formation_energy_eV_per_atom": -2.038, "structure_is_by_analogy": true}, {"formula": "Tl2NpBr5", "space_group": "Pnma", "share_of_atoms": 0.4, "formation_energy_eV_per_atom": -1.516, "structure_is_by_analogy": true}, {"formula": "TlBr", "space_group": "Cmcm", "share_of_atoms": 0.2, "formation_energy_eV_per_atom": -0.975, "structure_is_from": "the Materials Project"}], "energy_above_that_mixture_meV_per_atom": 30}, "structure": {"cell": {"a": 7.771, "b": 8.835, "c": 13.182, "beta": 120.67}, "sites": [["Rb", "2a", 0, 0, 0], ["Tl", "4e", 0.1969, 0.0785, 0.7278], ["Np", "2d", 0.5, 0, 0.5], ["Br", "4e", 0.1428, 0.1611, 0.4561], ["Br", "4e", 0.2502, 0.7304, 0.4043], ["Br", "4e", 0.4167, 0.0814, 0.2654]], "relaxed_in": "r²SCAN+U (U = 1 eV on Np)", "before_relaxation": {"source": "a calculated one from the Alexandria database", "space_group": "P2_1/c", "cell": {"a": 7.879, "b": 8.899, "c": 13.588, "beta": 122.08}, "sites": [["Rb", "2a", 0, 0, 0], ["Tl", "4e", 0.2015, 0.068, 0.7222], ["Np", "2d", 0.5, 0, 0.5], ["Br", "4e", 0.1525, 0.1648, 0.4601], ["Br", "4e", 0.2509, 0.733, 0.4065], ["Br", "4e", 0.4126, 0.087, 0.2719]]}}, "notes_on_the_results": {"notes": ["Through its 6 Br, Tl shares edges with 1 Tl and 2 Np, and corners with 4 Tl (Tl–Br–Tl 108 to 141°) and 2 Np. Through its 6 Br, Np shares edges with 4 Tl, and corners with 4 Tl. That count leaves out Rb.", "The magnetic order is undecided, since the lowest states are too close to rank with confidence. The spins lie 7.8 Å or more apart and hardly couple, so they would be paramagnetic at all but the lowest temperatures.", "Occupations of the f shells' natural orbitals, out of 1 for each spin, with U = 1 eV on Np: Np, majority 1.00 × 4, 0.04 × 2, 0.01 and minority 0.04, 0.03 × 2, 0.01 × 3, 0.00. These 5f orbitals are found without spin–orbit coupling, which would mix them, so the real states are combinations of them.", "The electrons with a U may settle in several states, and this is the lowest that a search found in this cell.", "The band gap is direct, at Γ. Both edges of the gap belong to the majority spin."]}, "run_times": {"relaxation_and_ground_state": ["The learned potential PET-OMat, first guess at the structure, which DFT may not use (20 atoms): 7 s on 4 vCPUs (AMD EPYC).", "r²SCAN+U single point, 5 runs (20 atoms, spin-polarised): from 61 s (8 k-points, light settings) to 20 min (12 k-points) on 4 vCPUs (Intel Xeon), summing to 26 min.", "r²SCAN+U single point, 8 runs (spin-polarised, light settings): from 12 s (20 atoms, 18 k-points) to 87 s (40 atoms, 8 k-points) on 16 vCPUs, summing to 5.1 min.", "r²SCAN+U search for the lowest filling of the orbitals, 2 runs (20 atoms, 4 k-points, spin-polarised, light settings): 4.7 to 9.8 min each on 4 vCPUs (Intel Xeon).", "r²SCAN+U relaxation, 3 runs (20 atoms, spin-polarised): from 3.1 min (12 k-points, 12 steps) to 14 min (60 k-points, 2 steps) on 16 vCPUs, summing to 25 min.", "r²SCAN+U single point with band energies, 3 runs (20 atoms, spin-polarised): from 41 s (12 k-points, bands at 15 k-points) to 2.6 min (60 k-points, bands at 60 k-points) on 16 vCPUs (Intel Xeon), summing to 5.8 min.", "r²SCAN+U+SOC single point with band energies (20 atoms, 12 k-points, bands at 15 k-points): 15 min on 16 vCPUs (Intel Xeon).", "r²SCAN+U+SOC single point with band energies (20 atoms, 12 k-points, with a search for the band edges over many further k-points): 26 min on 32 vCPUs (Intel Xeon).", "Together these used 30 vCPU-hours."]}}